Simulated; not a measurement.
{"formula": "C9H13NO5", "space_group": "P-1", "property": "orbital make-up of the electronic states", "method": {"name": "r²SCAN+rVV10, with Löwdin's projections of the states", "program": "our DFT code", "known_error": "In our tests on 61 crystals, our DFT code and VASP agreed within 0.05 eV on a centre and 1 point on a share nine times in ten, but another choice of orbitals often changes a share by 10 to 60% of itself, and typically moves a centre by 0.1 eV, or by 0.3 for an early metal's d and 0.7 for a metal's p."}, "notes": ["Our DFT code projects the states on free atoms' orbitals, made orthogonal by Löwdin's method, and our own script averages over energy, so counts and shares are approximate.", "A shell's centre is the mean energy of the middle 80% of its filled states, over all its element's atoms, and its marks are the means around their 10% and 90% points. Its count includes its share of the bonds, so a formally empty shell has one too.", "What a shell has below the lowest energy that is counted, as in the 2s bands of N, O and F, is left out, so its count can be short.", "Energies are from the valence-band top, and states are counted down to −12 eV. A shell may have gaps between its marks, so its centre is a mean and needn't be a level. Weight in a distant band can pull a mark far out, and the centre too.", "The shares of the highest filled and the lowest empty state are means over any states that are degenerate with them. Those within 0.3 eV can differ, since a flatter band nearby can outweigh that state.", "The rest of the states lies in shells that aren't named, such as most elements' outer s, or in no orbital, as between the atoms.", "The remaining notes are on the crystal's structure and ground state.", "In a crystal of molecules, the gap in r²SCAN+rVV10 was typically 35 to 45% narrower than by G₀W₀ in our tests."], "structure": {"cell": {"a": 6.296, "b": 7.586, "c": 11.56, "alpha": 97.83, "beta": 100.74, "gamma": 113.51}, "sites": [["C", "2i", -0.0034, 0.3703, 0.2815], ["C", "2i", 0.0198, 0.3228, 0.6459], ["C", "2i", 0.0878, 0.6369, 0.1686], ["C", "2i", 0.1287, 0.4736, 0.2028], ["C", "2i", 0.2035, 0.2693, 0.6038], ["C", "2i", 0.2321, 0.8017, 0.4352], ["C", "2i", 0.2596, 0.4117, 0.1358], ["C", "2i", 0.3183, 0.1051, 0.9603], ["C", "2i", 0.3611, 0.1783, 0.2427], ["H", "2i", 0.1643, 0.1175, 0.6093], ["H", "2i", 0.1744, 0.1392, 0.9174], ["H", "2i", 0.1949, 0.2814, 0.5102], ["H", "2i", 0.2359, 0.7836, 0.5274], ["H", "2i", 0.196, 0.0438, 0.2253], ["H", "2i", 0.2474, 0.9643, 0.9864], ["H", "2i", 0.2805, 0.9564, 0.4346], ["H", "2i", 0.3032, 0.4851, 0.0632], ["H", "2i", 0.3623, 0.7603, 0.4036], ["H", "2i", 0.3822, 0.3674, 0.6621], ["H", "2i", 0.3901, 0.274, 0.3291], ["H", "2i", 0.4325, 0.1045, 0.9005], ["H", "2i", 0.486, 0.8554, 0.7556], ["O", "2i", 0.0331, 0.2929, 0.7661], ["O", "2i", 0.0551, 0.8003, 0.7118], ["O", "2i", 0.0929, 0.5291, 0.6502], ["O", "2i", 0.1435, 0.7115, 0.0857], ["O", "2i", 0.4773, 0.2636, 0.0649], ["N", "2i", 0.3501, 0.2848, 0.1482]], "relaxed_in": "r²SCAN+rVV10", "starting_structure": "a measured one from the Crystallography Open Database"}, "values": {"filled_shells": {"C 2p": {"electrons_per_atom": 2.6, "centre_eV": -5.36, "lower_mark_eV": -9.2, "upper_mark_eV": -2.3}, "H 1s": {"electrons_per_atom": 0.7, "centre_eV": -5.11, "lower_mark_eV": -8.8, "upper_mark_eV": -2.9}, "O 2p": {"electrons_per_atom": 4.4, "centre_eV": -3.85, "lower_mark_eV": -8.7, "upper_mark_eV": -1.1}, "N 2p": {"electrons_per_atom": 2.5, "centre_eV": -5.31, "lower_mark_eV": -8.4, "upper_mark_eV": -0.2}}, "shares_within_0.3_eV_of_the_valence_band_top_percent": {"C 2p": 43, "O 2p": 28, "N 2p": 23, "H 1s": 4, "the rest": 2}, "shares_within_0.3_eV_of_the_conduction_band_bottom_percent": {"C 2p": 61, "N 2p": 18, "O 2p": 13, "H 1s": 3, "the rest": 5}, "shares_of_the_highest_filled_state_percent": {"C 2p": 44, "O 2p": 29, "N 2p": 21, "H 1s": 4, "the rest": 2}, "shares_of_the_lowest_empty_state_percent": {"C 2p": 62, "N 2p": 19, "O 2p": 11, "H 1s": 3, "the rest": 5}}, "ground_state": {"method": "r²SCAN+rVV10", "program": "our DFT code", "energy_above_hull_meV_per_atom": 268, "magnetic_order": "none"}, "notes_on_the_results": {"notes": ["The remaining notes are on the crystal's structure and ground state.", "Its volume ends 7% smaller than in the measured structure from which it began. The calculation leaves out thermal and zero-point expansion."]}, "run_times": {"this_property": ["Our DFT code, r²SCAN+rVV10 single point with density of states (56 atoms, 60 k-points, 400-point k-mesh for the density of states): 1.9 min on 16 vCPUs (AMD EPYC)."]}}